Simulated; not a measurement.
{"formula": "NiBi3Te", "space_group": "P2_1/m", "property": "plasma frequency and Fermi velocity", "method": {"name": "r²SCAN+rVV10", "program": "The DFT code and BoltzTraP2 26.3.1", "known_error": "In our tests on 28 metals, its plasma frequencies missed the measured ones by 13% in the median and were mostly too high, most of all in the magnets Fe and FeSn, at 1.7 and 2.6 times the measured."}, "notes": ["BoltzTraP2 interpolated the bands from 1530 irreducible k-points. The sums over the Fermi surface are at 300 K, without spin–orbit coupling. The plasma frequency is Drude's, unscreened. All electrons are taken to have one mean free path λ, which isn't calculated. Correlations that make electrons heavier are left out."], "values": {"plasma_frequency_eV": 3.34, "rms_fermi_velocity_1e5_m_per_s": 5.76, "resistivity_times_mean_free_path_1e-16_ohm_m2": 27.4, "lowest_plasma_frequency_eV": 1.91, "highest_plasma_frequency_eV": 3.89, "resistivity_times_mean_free_path_along_best_axis_1e-16_ohm_m2": 21.1, "resistivity_times_mean_free_path_along_worst_axis_1e-16_ohm_m2": 68.0}, "structure": {"cell": {"a": 8.301, "b": 4.133, "c": 8.99, "beta": 114.22}, "sites": [["Ni", "2e", 0.0275, 0.25, 0.4198], ["Bi", "2e", 0.1271, 0.25, 0.1677], ["Bi", "2e", 0.1697, 0.25, 0.7654], ["Bi", "2e", 0.738, 0.25, 0.4854], ["Te", "2e", 0.5869, 0.25, 0.8096]], "relaxed_in": "r²SCAN+rVV10", "starting_structure": "a calculated one from the Alexandria database"}, "ground_state": {"method": "r²SCAN+rVV10", "program": "dft", "energy_above_hull_meV_per_atom": 68, "magnetic_order": "none"}, "notes_on_the_results": {"notes": ["The plasma frequency is 3.89 eV along b, 3.82 at 4° from a and 1.91 at 4° from the normal to the ab plane, with a root mean square of 3.34. On their own k-mesh, these sums have 0.36 states per eV and atom at the Fermi level.", "The resistivity times λ is 68.0 × 10⁻¹⁶ Ω m² at 5° from the normal to the ab plane and 21.1 across that direction, with a harmonic mean of 27.4."]}, "run_times": {"this_property": ["r²SCAN+rVV10 single point with band energies, 8 runs (10 atoms, 168 k-points): from 11 s (bands at 80 k-points) to 31 s (bands at 765 k-points) on 16 vCPUs (AMD EPYC), summing to 2.9 min.", "BoltzTraP2, band interpolation and Boltzmann transport, 4 runs (10 atoms, 6 bands): from 4 s (80 irreducible k-points) to 15 s (1,530 irreducible k-points) on 4 vCPUs (AMD EPYC), summing to 30 s.", "Together these used 48 vCPU-minutes."]}}